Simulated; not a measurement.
{"formula": "Ca2Au3Ge", "space_group": "Pmm2", "property": "Mössbauer parameters", "of": {"nucleus": "197Au"}, "method": {"name": "r²SCAN", "program": "dft", "known_error": "Those of linear gold(I) were 11 to 38% too small, and those of square-planar gold(III) up to 1.9 mm/s off, most of all where the measured one is near zero."}, "notes": ["Spin–orbit coupling is left out, which can move the gradients at and beside Au. In our tests it moved some heavy elements' by next to nothing, and Bi's in Bi₂Se₃ by over half.", "The line was fitted to shifts from −1.47 to +2.45 mm/s, so one outside that range may be further off."], "structure": {"cell": {"a": 3.629, "b": 4.602, "c": 7.923}, "sites": [["Ca", "1a", 0, 0, 0], ["Ca", "1b", 0, 0.5, 0.4776], ["Au", "1c", 0.5, 0, 0.3289], ["Au", "1c", 0.5, 0, 0.6781], ["Au", "1d", 0.5, 0.5, 0.136], ["Ge", "1d", 0.5, 0.5, 0.8116]], "relaxed_in": "r²SCAN", "starting_structure": "a calculated one from the Alexandria database"}, "values": {"sites": {"Au1": {"isomer_shift_mm_per_s": null, "quadrupole_splitting_mm_per_s": 3.43, "Vzz_1e21_V_per_m2": 32.2, "asymmetry": 0.17, "Vzz_axis": "along a"}, "Au2": {"isomer_shift_mm_per_s": null, "quadrupole_splitting_mm_per_s": 4.58, "Vzz_1e21_V_per_m2": 39.5, "asymmetry": 0.76, "Vzz_axis": "along a"}, "Au3": {"isomer_shift_mm_per_s": null, "quadrupole_splitting_mm_per_s": 3.76, "Vzz_1e21_V_per_m2": 32.8, "asymmetry": 0.72, "Vzz_axis": "along a"}}}, "ground_state": {"method": "r²SCAN", "program": "dft", "energy_above_hull_meV_per_atom": 35, "magnetic_order": "none"}, "notes_on_the_results": {"notes": ["The parameters are for atoms at rest. Velocities are for the γ ray of 77.3 keV. The splitting has the sign of eQVzz, for the ground level's tabulated quadrupole moment Q of +547 mb (Stone, IAEA, INDC(NDS)-0833, 2021). A site's number counts its element's sites in the structure's order.", "At Au1 the isomer shift comes out as +4.80 mm/s.", "At Au2 the isomer shift comes out as +4.16 mm/s.", "At Au3 the isomer shift comes out as +4.98 mm/s.", "By Löwdin's projections in the DFT code, Au1's d orbitals hold 9.73 electrons, and dxy + dx²−y² − (dxz + dyz)/2 − dz² is −0.02, with z along the axis of Vzz; Au2's d orbitals hold 9.65 electrons, and dxy + dx²−y² − (dxz + dyz)/2 − dz² is −0.08, with z along the axis of Vzz; Au3's d orbitals hold 9.68 electrons, and dxy + dx²−y² − (dxz + dyz)/2 − dz² is −0.05, with z along the axis of Vzz. These counts move charge from anions to cations, so they compare only between sites with like neighbours, and to about 0.03 electron. A positive imbalance makes Vzz more positive, but uneven p orbitals, which aren't counted, often outweigh it.", "The isomer shift is against a source in Pt, from the density at the nucleus by a straight line that is fitted to the measured shifts of 12 sites. It misses those by nearly a fifth of their range, so the shift isn't given as a value."]}, "run_times": {"this_property": ["r²SCAN single point with electric field gradients (6 atoms, 2,912 k-points): 2.9 min on 4 vCPUs (Intel Xeon).", "r²SCAN single point with electric field gradients on a coarser k-mesh as a check (6 atoms, 1,404 k-points): 87 s on 4 vCPUs (Intel Xeon).", "r²SCAN single point (6 atoms, 660 k-points): 39 s on 4 vCPUs (AMD EPYC).", "Together these used 20 vCPU-minutes."]}}